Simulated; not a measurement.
{"formula": "TlIn5S6", "space_group": "P2_1/m", "property": "electric field gradients and quadrupole couplings", "method": {"name": "r²SCAN+rVV10", "program": "dft", "known_error": "In our tests on 74 crystals, 83 quadrupole couplings of various elements lay typically 10% from the measured ones, and within 25% four times in five, though small ones can be far off."}, "notes": ["The gradients are for atoms at rest. Vzz is the tensor's principal value of largest size. A coupling is the size of eQVzz/h, for the isotope's tabulated quadrupole moment Q (Stone, IAEA, INDC(NDS)-0833, 2021). A site's number counts its element's sites in the structure's order.", "Spin–orbit coupling is left out, which can move the gradients at and beside Tl and In. In our tests it moved some heavy elements' by next to nothing, and Bi's in Bi₂Se₃ by over half.", "We haven't compared a gradient at Tl with measurement, so the known error doesn't cover it.", "The remaining notes are on the crystal's structure and ground state.", "The gap in r²SCAN+rVV10 is typically 20 to 30% too narrow, by our tests."], "caution": "Some of these results are doubtful; see the notes after them.", "structure": {"cell": {"a": 8.796, "b": 3.924, "c": 17.499, "beta": 95.25}, "sites": [["Tl", "2e", 0.1185, 0.25, 0.2168], ["In", "2e", 0.1982, 0.25, 0.007], ["In", "2e", 0.3892, 0.25, 0.888], ["In", "2e", 0.4665, 0.25, 0.3838], ["In", "2e", 0.7305, 0.25, 0.3126], ["In", "2e", 0.8438, 0.25, 0.5447], ["S", "2e", 0.1938, 0.25, 0.7671], ["S", "2e", 0.3373, 0.25, 0.5071], ["S", "2e", 0.4441, 0.25, 0.1333], ["S", "2e", 0.7028, 0.25, 0.6684], ["S", "2e", 0.9074, 0.25, 0.9244], ["S", "2e", 0.966, 0.25, 0.4119]], "relaxed_in": "r²SCAN+rVV10", "starting_structure": "a calculated one from the Materials Project"}, "values": {"sites": {"Tl": {"Vzz_1e21_V_per_m2": 6.22, "asymmetry": 0.27}, "In1": {"Vzz_1e21_V_per_m2": -17.0, "asymmetry": 0.85, "Vzz_axis": "towards a neighbouring In", "isotope": "115In", "quadrupole_coupling_size_MHz": 317, "highest_NQR_line_MHz": 49.6}, "In2": {"Vzz_1e21_V_per_m2": -12.3, "asymmetry": 0.93, "Vzz_axis": "towards a neighbouring In", "isotope": "115In", "quadrupole_coupling_size_MHz": 229, "highest_NQR_line_MHz": 35.3}, "In3": {"Vzz_1e21_V_per_m2": -17.8, "asymmetry": 0.25, "Vzz_axis": "towards a neighbouring In", "isotope": "115In", "quadrupole_coupling_size_MHz": 332, "highest_NQR_line_MHz": 55.1}, "In4": {"Vzz_1e21_V_per_m2": -15.3, "asymmetry": 0.47, "Vzz_axis": "towards a neighbouring In", "isotope": "115In", "quadrupole_coupling_size_MHz": 286, "highest_NQR_line_MHz": 46.8}, "In5": {"Vzz_1e21_V_per_m2": 2.95, "asymmetry": 0.69, "Vzz_axis": "at 86° to its shortest bond (to S)", "isotope": "115In", "quadrupole_coupling_size_MHz": 55.1, "highest_NQR_line_MHz": 8.82}, "S1": {"Vzz_1e21_V_per_m2": -5.55, "asymmetry": 0.3, "isotope": "33S", "quadrupole_coupling_size_MHz": 9.31, "highest_NQR_line_MHz": 4.72}, "S2": {"Vzz_1e21_V_per_m2": -2.76, "asymmetry": 0.29, "isotope": "33S", "quadrupole_coupling_size_MHz": 4.63, "highest_NQR_line_MHz": 2.35}, "S3": {"Vzz_1e21_V_per_m2": -7.6, "asymmetry": 0.44, "isotope": "33S", "quadrupole_coupling_size_MHz": 12.8, "highest_NQR_line_MHz": 6.58}, "S4": {"Vzz_1e21_V_per_m2": -2.63, "asymmetry": 0.09, "isotope": "33S", "quadrupole_coupling_size_MHz": 4.41, "highest_NQR_line_MHz": 2.21}, "S5": {"Vzz_1e21_V_per_m2": -6.96, "asymmetry": 0.27, "isotope": "33S", "quadrupole_coupling_size_MHz": 11.7, "highest_NQR_line_MHz": 5.91}, "S6": {"Vzz_1e21_V_per_m2": 3.23, "asymmetry": 0.49, "isotope": "33S", "quadrupole_coupling_size_MHz": 5.42, "highest_NQR_line_MHz": 2.82}}}, "ground_state": {"method": "r²SCAN+rVV10", "program": "dft", "energy_above_hull_meV_per_atom": 0, "magnetic_order": "none"}, "notes_on_the_results": {"notes": ["By Löwdin's projections, In1's p orbital along the axis of Vzz holds 0.69 electrons, and the two across it 0.45 each on average; In3's p orbital along the axis of Vzz holds 0.68 electrons, and the two across it 0.46 each on average; In4's p orbital along the axis of Vzz holds 0.67 electrons, and the two across it 0.44 each on average. These counts move charge from anions to cations, so they compare only between sites with like neighbours, and to about 0.03 electron. In our tests such counts followed large changes of a gradient, but not always those of about 10%.", "Where the asymmetry is near 1, Vzz's sign and axis say little."]}, "run_times": {"this_property": ["r²SCAN+rVV10 single point with electric field gradients (24 atoms, 80 k-points): 18 s on 16 vCPUs (AMD EPYC).", "r²SCAN+rVV10 single point (24 atoms, 80 k-points): 25 s on 16 vCPUs (AMD EPYC).", "Together these used 11 vCPU-minutes."]}}